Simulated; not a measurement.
{"formula": "InCrTe3", "space_group": "P2_1/m", "property": "Bader charges", "method": {"name": "r²SCAN+rVV10, with Bader's analysis of the density", "program": "our DFT code", "known_error": "In our tests on over 100 crystals, our DFT code's and VASP's mean charges of an element differed by 0.01 e in the median, and by about 0.3 e at most, in perchlorates, where our DFT code's match a calculation with all the electrons."}, "notes": ["Sites are numbered by element in the order of the structure's list, and are given only where an element's atoms differ by 0.05 e or more.", "A Bader charge is not an oxidation state: in a salt it's usually smaller, and in an alloy it also counts how the atoms share the space.", "Our own script averages the atoms' charges, and gives any maximum of the density on a bond between two like atoms of a non-metal or metalloid to those atoms.", "Electrons between the atoms, as in an electride, count as an atom's unless the density has a maximum there.", "The values leave out spin–orbit coupling.", "The remaining notes are on the crystal's structure and ground state.", "r²SCAN+rVV10 can give a metal moments that are too large, or that the real one lacks, and can choose the wrong order."], "structure": {"cell": {"a": 7.299, "b": 4.098, "c": 9.754, "beta": 90.71}, "sites": [["In", "2e", 0.0962, 0.25, 0.2737], ["Cr", "2e", 0.4176, 0.25, 0.6647], ["Te", "2e", 0.1222, 0.25, 0.8379], ["Te", "2e", 0.4525, 0.25, 0.1736], ["Te", "2e", 0.7254, 0.25, 0.502]], "relaxed_in": "r²SCAN+rVV10", "starting_structure": "a calculated one from the Alexandria database"}, "values": {"mean_charges_e": {"In": 0.83, "Cr": 1.02, "Te": -0.62}, "charges_of_unlike_sites_e": {"Te1": -0.54, "Te2": -0.53, "Te3": -0.78}, "mean_basin_volumes_Å3": {"In": 21.5, "Cr": 12.6, "Te": 37.2}}, "ground_state": {"method": "r²SCAN+rVV10", "program": "our DFT code", "energy_above_hull_meV_per_atom": 66, "magnetic_order": "antiferromagnetic"}, "notes_on_the_results": {"notes": ["The remaining notes are on the crystal's structure and ground state.", "Spin–orbit coupling takes the ground state's density of states at the Fermi level from 0.16 to 0.23 per eV per atom."]}, "run_times": {"this_property": ["Our DFT code, r²SCAN+rVV10 single point with Bader charges (20 atoms, 144 k-points, spin-polarised): 89 s on 16 vCPUs (AMD EPYC)."]}}